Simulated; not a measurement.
{"formula": "YCo(CN)6", "space_group": "P6_3/mmc", "property": "effective masses", "method": {"name": "r²SCAN without spin–orbit coupling or phonons, as the bare bands' conductivity masses, averaged over each edge's carriers at 300 K", "program": "The DFT code and BoltzTraP2 26.3.1"}, "notes": ["A carrier's mass is the harmonic mean over directions.", "The distance to the next band is the least at one k-point, among the states within 0.1 eV of the edge.", "The remaining notes are on the crystal's structure and ground state.", "The gap in r²SCAN is typically 20 to 30% too narrow, by our tests.", "r²SCAN puts the magnetic metals Cr, Fe and Co too low in energy beside many of their compounds, so this crystal's energy above the hull may be too high."], "caution": "Some of these results are doubtful; see the notes after them.", "structure": {"cell": {"a": 7.413, "c": 13.001}, "sites": [["Y", "2c", "1/3", "2/3", 0.25], ["Co", "2a", 0, 0, 0], ["C", "12k", 0.1183, 0.2366, 0.0833], ["N", "12k", 0.191, 0.382, 0.136]], "relaxed_in": "r²SCAN", "starting_structure": "a calculated one from the Materials Cloud three-dimensional crystals database, as copied in the data set Massive Atomic Diversity"}, "values": {"electron_mass_mₑ": 1.7, "electron_masses_by_direction_mₑ": {"in the ab plane": 1.8, "along c": 1.6}, "electron_density_of_states_mass_mₑ": 1.6, "effective_density_of_conduction_states_at_300_K_per_cm3": 5e+19, "conduction_bottom_at": "Γ", "distance_to_the_next_conduction_band_eV": 0.06, "hole_mass_mₑ": 4.6, "hole_masses_by_direction_mₑ": {"in the ab plane": 9.5, "along c": 2.2}, "hole_density_of_states_mass_mₑ": 9.4, "effective_density_of_valence_states_at_300_K_per_cm3": 7.2e+20, "valence_top_at": "M", "distance_to_the_next_valence_band_eV": 0.0}, "ground_state": {"method": "r²SCAN", "program": "dft", "energy_above_hull_meV_per_atom": 235, "magnetic_order": "none"}, "notes_on_the_results": {"on_the_method": {"known_error": "We have no test on bands as narrow as its holes', whose masses depend strongly on the functional, and whose real carriers often hop as small polarons."}}, "run_times": {"this_property": ["r²SCAN single point with band energies, 5 runs (28 atoms, 18 k-points): from 10 s (bands at 21 k-points) to 37 s (bands at 320 k-points) on 16 vCPUs, summing to 2.1 min.", "BoltzTraP2, band interpolation and Boltzmann transport (28 atoms, 14 bands, 196 irreducible k-points): 5 s on 4 vCPUs (Intel Xeon).", "Together these used 33 vCPU-minutes."]}}